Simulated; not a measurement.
{"formula": "Mo5Al22", "space_group": "Fdd2", "property": "Bader charges", "method": {"name": "r²SCAN, with Bader's analysis of the density", "program": "our DFT code", "known_error": "In our tests on over 100 crystals, our DFT code's and VASP's mean charges of an element differed by 0.01 e in the median, and by about 0.3 e at most, in perchlorates, where our DFT code's match a calculation with all the electrons."}, "notes": ["Sites are numbered by element in the order of the structure's list, and are given only where an element's atoms differ by 0.05 e or more.", "A Bader charge is not an oxidation state: in a salt it's usually smaller, and in an alloy it also counts how the atoms share the space.", "Our own script averages the atoms' charges, and gives any maximum of the density on a bond between two like atoms of a non-metal or metalloid to those atoms.", "Electrons between the atoms, as in an electride, count as an atom's unless the density has a maximum there."], "values": {"mean_charges_e": {"Mo": -2.26, "Al": 0.51}, "charges_of_unlike_sites_e": {"Mo1": -2.05, "Mo2": -2.54, "Mo3": -2.08, "Al1": 0.7, "Al2": 0.78, "Al3": 0.21, "Al4": 0.24, "Al5": 0.71, "Al6": 0.8, "Al7": 0.83, "Al8": 0.23, "Al9": 0.14, "Al10": 0.72, "Al11": 0.28}, "mean_basin_volumes_Å3": {"Mo": 26.3, "Al": 12.7}}, "structure": {"cell": {"a": 9.146, "b": 73.176, "c": 4.901}, "sites": [["Mo", "8a", 0, 0, 0], ["Mo", "16b", 0.0327, 0.141, 0.7692], ["Mo", "16b", 0.1082, 0.3048, 0.7514], ["Al", "16b", 0.0032, 0.3415, 0.7565], ["Al", "16b", 0.0157, 0.1041, 0.8211], ["Al", "16b", 0.0221, 0.2411, 0.5784], ["Al", "16b", 0.0292, 0.4162, 0.8404], ["Al", "16b", 0.04, 0.0188, 0.4983], ["Al", "16b", 0.0409, 0.1221, 0.2988], ["Al", "16b", 0.0688, 0.3242, 0.2455], ["Al", "16b", 0.0727, 0.2222, 0.0924], ["Al", "16b", 0.0849, 0.4354, 0.328], ["Al", "16b", 0.1022, 0.0367, 0.0005], ["Al", "16b", 0.1203, 0.203, 0.5793]], "relaxed_in": "r²SCAN", "starting_structure": "a calculated one from the Materials Project"}, "ground_state": {"method": "r²SCAN", "program": "our DFT code", "energy_above_hull_meV_per_atom": 7, "magnetic_order": "none"}, "run_times": {"this_property": ["Our DFT code, r²SCAN single point with Bader charges (54 atoms, 105 k-points): 4.3 min on 16 vCPUs (AMD EPYC)."]}}